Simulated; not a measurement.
{"formula": "CrB4", "space_group": "Immm", "property": "orbital make-up of the electronic states", "method": {"name": "r²SCAN, with Löwdin's projections of the states", "program": "our DFT code", "known_error": "In our tests on 61 crystals, our DFT code and VASP agreed within 0.05 eV on a centre and 1 point on a share nine times in ten, but another choice of orbitals often changes a share by 10 to 60% of itself, and typically moves a centre by 0.1 eV, or by 0.3 for an early metal's d and 0.7 for a metal's p."}, "notes": ["Our DFT code projects the states on free atoms' orbitals, made orthogonal by Löwdin's method, and our own script averages over energy, so counts and shares are approximate.", "A shell's centre is the mean energy of the middle 80% of its filled states, over all its element's atoms, and its marks are the means around their 10% and 90% points. Its count includes its share of the bonds, so a formally empty shell has one too.", "Energies are from the Fermi level, and states are counted down to −17 eV. A shell may have gaps between its marks, so its centre is a mean and needn't be a level. Weight in a distant band can pull a mark far out, and the centre too.", "Densities of states are of both spins, and are converged to about 5%, except beside narrow peaks and in dips. Those at the Fermi level are averaged over about 0.1 eV, so beside a steep edge they take in its tail.", "The rest of the states lies in shells that aren't named, such as most elements' outer s, or in no orbital, as between the atoms. Most metals' empty p shells aren't projected on, so their neighbours' counts and shares take in part of that weight.", "The remaining notes are on the crystal's structure and ground state.", "A real form can lie above another if it is made at high pressure or temperature. DFT can also misrank two forms, as r²SCAN puts rutile above anatase, and hcp Co above bcc.", "r²SCAN puts the magnetic metals Cr, Fe and Co too low in energy beside many of their compounds, so one that has been made can seem unstable, most of all where that element is among its competing phases."], "caution": "The crystal's structure or ground state is in some doubt; see the notes after the results.", "values": {"filled_shells": {"Cr 3d": {"electrons_per_atom": 5.2, "centre_eV": -3.04, "lower_mark_eV": -7.7, "upper_mark_eV": -0.7}, "B 2p": {"electrons_per_atom": 2.3, "centre_eV": -5.56, "lower_mark_eV": -10.9, "upper_mark_eV": -2.3}}, "states_at_the_fermi_level_per_eV_per_atom": 0.086, "mean_states_per_eV_per_atom_in_ranges_from_the_fermi_level": {"−1.5 to 0 eV": 0.28, "−0.3 to 0 eV": 0.12, "0 to 0.3 eV": 0.094, "0 to 1.5 eV": 0.18}, "shares_at_the_fermi_level_percent": {"Cr 3d": 67, "B 2p": 31, "the rest": 2}, "states_at_the_fermi_level_per_eV_per_atom_of_its_element": {"Cr 3d": 0.29, "B 2p": 0.033}}, "structure": {"cell": {"a": 2.85, "b": 4.731, "c": 5.46}, "sites": [["Cr", "2a", 0, 0, 0], ["B", "8l", 0, 0.1961, 0.3422]], "relaxed_in": "r²SCAN", "starting_structure": "a calculated one from the Materials Project"}, "ground_state": {"method": "r²SCAN", "program": "our DFT code", "energy_above_hull_meV_per_atom": 9, "magnetic_order": "none"}, "notes_on_the_results": {"notes": ["Within 1.5 eV of the Fermi level the density of states, per eV and atom and averaged over about 0.1 eV, is highest (0.43) at −1.30 eV. Within 1.5 eV of the Fermi level it is lowest (0.086) at the Fermi level.", "The remaining notes are on the crystal's structure and ground state.", "The crystal lies 9 meV per atom above another structure of this formula, one from the Materials Project in space group Pnnm."]}, "run_times": {"this_property": ["Our DFT code, r²SCAN single point with density of states (5 atoms, 14×14×14 k-mesh, 26×26×26 k-mesh for the density of states): 21 s on 16 vCPUs (AMD EPYC)."]}}